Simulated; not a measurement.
{"formula": "Sc6CP2Se3", "space_group": "C2/m", "property": "relaxed structure and formation energy", "method": {"name": "r²SCAN", "program": "dft", "known_error": "On compounds other than oxides and halides in our tests, it missed measured formation enthalpies by 0.06 eV per atom and volumes by 1.6% on average. Its competing phases and elements may have used any of our builds. Put on one zero, their energies agreed within 0.13 meV per atom in nine of ten, but about one magnetic run in fifty ended in another state."}, "notes": ["A learned potential took the relaxation's first steps, and DFT finished it. No distortion of lower symmetry was looked for, except any that an order of spins or orbitals brings, so the crystal may be unstable against one.", "The hull is built from a list of measured and predicted phases of these elements, in the same method. Most of those were relaxed by a learned potential and then loosely by DFT, which in a few left the potential's cell as it was.", "In our tests the cohesive energies of 22 transition metals missed by 0.4 eV per atom on average, and a compound carries its elements' errors in proportion.", "The states at the Fermi level are averaged over about 0.1 eV.", "A label such as Sc1 counts that element's sites, in the structure's order.", "Our list of phases has no other structure of this formula, so none was compared."], "values": {"formation_energy_eV_per_atom": -1.684, "energy_above_hull_meV_per_atom": 19, "cohesive_energy_eV_per_atom": 5.53, "band_gap_eV": 0.0, "states_at_fermi_level_per_eV_per_atom": 0.36, "unenhanced_sommerfeld_coefficient_mJ_per_K2_per_mol_of_atoms": 0.85, "density_g_per_cm3": 4.33, "volume_Å3_per_atom": 18.57, "magnetic_order": "none", "dimensions_of_bonding": 3, "is_polar": false, "nearest_neighbours_Å": {"Sc–C": 2.3, "Sc–P": 2.59, "Sc–Se": 2.69}, "neighbours": {"Sc1": "1 C at 2.30 Å, 2 P at 2.60 Å, 3 Se (2 at 2.72 and 1 at 2.97 Å) and 7 Sc at 3.31 to 3.69 Å [ScCP₂Se₃ octahedron, angles 80 to 98°]", "Sc2": "3 P (2 at 2.59 and 1 at 2.64 Å), 3 Se (1 at 2.69 and 2 at 2.72 Å) and 5 Sc (3 at 3.63 and 2 at 3.69 Å) [ScP₃Se₃ octahedron, angles 85 to 92°]", "Sc3": "2 C at 2.42 Å, 1 P at 2.62 Å, 3 Se (1 at 2.75 and 2 at 2.88 Å) and 7 Sc at 3.15 to 3.69 Å [ScC₂PSe₃ octahedron, angles 79 to 99°]", "C": "6 Sc (2 at 2.30 and 4 at 2.42 Å)", "P": "6 Sc at 2.59 to 2.64 Å", "Se1": "6 Sc (2 at 2.69 and 4 at 2.88 Å)", "Se2": "6 Sc (4 at 2.72, 1 at 2.75 and 1 at 2.97 Å)"}, "lowest_mixture_of_other_formulas": [{"formula": "Sc2PSe", "space_group": "P6_3/mmc", "share_of_atoms": 0.667, "formation_energy_eV_per_atom": -1.861, "structure_is_by_analogy": true}, {"formula": "Sc2CSe", "space_group": "P6_3/mmc", "share_of_atoms": 0.333, "formation_energy_eV_per_atom": -1.387, "structure_is_from": "OQMD"}], "energy_above_that_mixture_meV_per_atom": 19}, "structure": {"cell": {"a": 16.459, "b": 3.688, "c": 7.584, "beta": 104.47}, "sites": [["Sc", "4i", 0.1446, 0, 0.0816], ["Sc", "4i", 0.1686, 0, 0.5711], ["Sc", "4i", 0.498, 0, 0.7913], ["C", "2a", 0, 0, 0], ["P", "4i", 0.3343, 0, 0.6694], ["Se", "2c", 0, 0, 0.5], ["Se", "4i", 0.3308, 0, 0.1641]], "relaxed_in": "r²SCAN", "before_relaxation": {"source": "a calculated one from the Alexandria database", "space_group": "C2/m", "cell": {"a": 16.503, "b": 3.694, "c": 7.606, "beta": 104.53}, "sites": [["Sc", "4i", 0.1443, 0, 0.0816], ["Sc", "4i", 0.1687, 0, 0.5703], ["Sc", "4i", 0.498, 0, 0.7918], ["C", "2a", 0, 0, 0], ["P", "4i", 0.3343, 0, 0.6698], ["Se", "2c", 0, 0, 0.5], ["Se", "4i", 0.3302, 0, 0.164]]}}, "notes_on_the_results": {"notes": ["Through its 1 C, 2 P and 3 Se, Sc1 shares edges with 12 Sc, and corners with 6 Sc (Sc–C/P/Se–Sc 172 to 180°). Through its 3 P and 3 Se, Sc2 shares edges with 12 Sc, and corners with 6 Sc (Sc–P/Se–Sc 172 to 180°). Through its 2 C, 1 P and 3 Se, Sc3 shares edges with 12 Sc, and corners with 6 Sc (Sc–C/P/Se–Sc 175 to 180°).", "The formation energy is relative to hcp Sc (ferromagnetic in r²SCAN, unlike the real metal; the moments lower that metal by about 40 meV per Sc atom), graphite, black P (measured enthalpies usually start from red P or else from white P, which lies higher) and trigonal Se.", "No lower state came from starting with parallel spins."]}, "run_times": {"relaxation_and_ground_state": ["The learned potential PET-MAD, first guess at the structure, which DFT may not use (12 atoms): 12 s on 4 vCPUs (AMD EPYC).", "r²SCAN single point, 2 runs (12 atoms): 15 s (36 k-points, spin-polarised) and 15 s (160 k-points, light settings) on 4 vCPUs (AMD EPYC).", "r²SCAN single point, 3 runs (12 atoms): from 9 s (160 k-points, spin-polarised, light settings) to 15 s (450 k-points) on 16 vCPUs (AMD EPYC), summing to 35 s.", "r²SCAN relaxation (12 atoms, 200 k-points, 5 steps): 15 s on 16 vCPUs (AMD EPYC).", "r²SCAN single point with band energies (12 atoms, 240 k-points, bands at 282 k-points): 16 s on 16 vCPUs (AMD EPYC).", "Together these used 20 vCPU-minutes."]}}